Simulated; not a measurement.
{"formula": "Yb3Ga5O12", "space_group": "Ia-3d", "property": "band gap and magnetic moments under pressure", "method": {"name": "r²SCAN, from cells of slightly less and more volume with the shape and atoms relaxed, at 0 K", "program": "dft", "known_error": "In our tests of r²SCAN on nine mostly stiff crystals without moments, the gap's dE/d ln V was on average 1.0 eV from the measured one and its dE/dP 7 meV per GPa, though a soft crystal's error per GPa can be many times that, and those tests say nothing of a magnet's slopes."}, "notes": ["The slopes leave out spin–orbit coupling, which can change them.", "The remaining notes are on the crystal's structure and ground state.", "r²SCAN binds trivalent Yb too weakly, by about 0.6 eV for each Yb atom beyond its usual error, and divalent YbCl₂ by 0.4, in our tests against measurement. It also puts Yb's filled 4f levels too high, which narrows the gap of a compound of divalent Yb or closes it.", "Beside the open 4f shell of trivalent Ce, Eu or Yb, the gap in r²SCAN usually opens at the 4f levels, and was 4 to 8 times too narrow in our tests on five oxides.", "With spin–orbit coupling a gap in r²SCAN is usually too narrow, so it needn't be nearer the real one than the gap without.", "r²SCAN can choose the wrong magnetic order, or give one to a crystal that really has none."], "caution": "Some of these results are doubtful; see the notes after them.", "structure": {"cell": {"a": 12.192}, "sites": [["Yb", "24c", 0.125, 0, 0.25], ["Ga", "16a", 0, 0, 0], ["Ga", "24d", 0.375, 0, 0.25], ["O", "96h", 0.0269, 0.0567, 0.6503]], "relaxed_in": "r²SCAN", "starting_structure": "a calculated one from the Materials Project"}, "values": {"gap_slope_with_pressure_meV_per_GPa": null, "gap_slope_with_log_volume_eV": null, "least_direct_gap_slope_with_log_volume_eV": null, "log_moment_slope_with_log_volume": null, "hydrostatic_bulk_modulus_GPa": null}, "ground_state": {"method": "r²SCAN", "program": "dft", "energy_above_hull_meV_per_atom": 0, "band_gap_eV": 1.06, "band_gap_with_spin_orbit_eV": 0.83, "magnetic_order": "antiferromagnetic", "kind_of_order_is_decided_in_this_method": false}, "notes_on_the_results": {"notes": ["Under pressure the energy jumps in a strained cell, as it does where the electrons end in another state, so no slope is given.", "Its elastic constants didn't settle whether the structure is mechanically stable, and these results are for it with its symmetry kept.", "The remaining notes are on the crystal's structure and ground state.", "The magnetic order is undecided, since the lowest states are too close to rank with confidence.", "The gap depends on the order: in r²SCAN and on the same k-points, another state, with a net moment of 1.0 μB per formula unit, has a gap that is 0.05 eV narrower.", "The ground state's band edges weren't searched for again with spin–orbit coupling, so its gap with that may be too wide."]}, "run_times": {"this_property": ["r²SCAN relaxation in a fixed cell, 2 runs (80 atoms, 4×4×4 k-mesh, spin-polarised): 7.2 min (1 step) and 2.1 h (7 steps) on 16 vCPUs.", "r²SCAN relaxation in a fixed cell (80 atoms, 4×4×4 k-mesh, spin-polarised, 8 steps): 2.4 h on 32 vCPUs (Intel Xeon).", "Together these used 112 vCPU-hours."]}}